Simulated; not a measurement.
{"formula": "CuCrTiSe4", "space_group": "Imma", "property": "Bader charges", "method": {"name": "r²SCAN, with Bader's analysis of the density", "program": "our DFT code", "known_error": "In our tests on over 100 crystals, our DFT code's and VASP's mean charges of an element differed by 0.01 e in the median, and by about 0.3 e at most, in perchlorates, where our DFT code's match a calculation with all the electrons."}, "notes": ["A Bader charge is not an oxidation state: in a salt it's usually smaller, and in an alloy it also counts how the atoms share the space.", "Our own script averages the atoms' charges, and gives any maximum of the density on a bond between two like atoms of a non-metal or metalloid to those atoms.", "Electrons between the atoms, as in an electride, count as an atom's unless the density has a maximum there.", "The remaining notes are on the crystal's structure and ground state.", "r²SCAN can give a metal moments that are too large, or that the real one lacks, and can choose the wrong order."], "caution": "The crystal's structure or ground state is in some doubt; see the notes after the results.", "structure": {"cell": {"a": 7.321, "b": 7.491, "c": 10.461}, "sites": [["Cu", "4e", 0, 0.25, 0.6251], ["Cr", "4a", 0, 0, 0], ["Ti", "4c", 0.25, 0.25, 0.25], ["Se", "8h", 0, 0.0096, 0.2441], ["Se", "8i", 0.2354, 0.25, 0.0057]], "relaxed_in": "r²SCAN", "starting_structure": "a calculated one from the Materials Project"}, "values": {"mean_charges_e": {"Cu": 0.49, "Cr": 1.26, "Ti": 1.73, "Se": -0.87}, "mean_basin_volumes_Å3": {"Cu": 14.9, "Cr": 10.8, "Ti": 9.8, "Se": 27.0}}, "ground_state": {"method": "r²SCAN", "program": "our DFT code", "energy_above_hull_meV_per_atom": 0, "magnetic_order": "antiferromagnetic"}, "notes_on_the_results": {"notes": ["The remaining notes are on the crystal's structure and ground state.", "The ground state's bands, in r²SCAN, touch or overlap only slightly, and that functional can close a real gap."]}, "run_times": {"this_property": ["Our DFT code, r²SCAN single point with Bader charges (28 atoms, 150 k-points, spin-polarised): 57 s on 16 vCPUs (AMD EPYC)."]}}